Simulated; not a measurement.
{"series": "Binding of C₅H₇O₂⁻, to give M(II) with 2 × acetylacetonate, at a net charge of 0", "what_changes": "the element M", "about": "These values are gathered from the members' own records, and the series may have further members that aren't given here. A pair of members is compared in the methods that have both. The methods disagree on it if two put it in opposite orders, each by more than any stated margin, and it's otherwise too close to tell if one is within that margin. Signs are counted likewise. A percentage is null where the mean size is within the margin. Agreement between methods doesn't show that they're right.", "quantities": [{"quantity": "log₁₀ K of binding, with 12 outer waters", "methods_and_checks": ["Single points in def2-TZVPD and SMD water, with any CCSD(T) in a local approximation (DLPNO) and near its basis limit, on B3LYP-D4's structures and vibrations of the lowest forms that a learned potential proposed, at 25 °C. Any CCSD(T) has ωB97M-V's outer waters. All methods share their arrangements, which scatter by about 6 kJ/mol a solute, so small differences between members may be chance. Against 553 binding constants that were measured, or follow from measured constants, ωB97M-V's values with 12 outer waters were 2.5 powers of ten off on average (50% of their mean size), with a mean error of +1.8. The other methods' average misses were: PBE0-D3(BJ) 3.3, r²SCAN-D4 2.9, CCSD(T) 2.5 (on 131). Between like-charged cases that differ only in the ion or the ligand, the 2741 changes were off by 67% of their measured mean size, and 92% of the 1754 of a power of ten or more had the right sign. Within one oxidation state, the 2708 changes were off by 67% of their measured mean size, and 92% of the 1736 of a power of ten or more had the right sign. The check of ωB97M-V, whose marks were 2 powers of ten, 50% and 85%, was missed."], "members": [{"member": "Co", "note": "[Co(C₅H₇O₂)(H₂O)₄]⁺ + C₅H₇O₂⁻ ⇌ [Co(C₅H₇O₂)₂(H₂O)₂] + 2 H₂O.", "ωB97M-V": 8.6, "PBE0-D3(BJ)": 9.1, "r²SCAN-D4": 9.4}, {"member": "Ni", "note": "[Ni(C₅H₇O₂)(H₂O)₄]⁺ + C₅H₇O₂⁻ ⇌ [Ni(C₅H₇O₂)₂(H₂O)₂] + 2 H₂O.", "ωB97M-V": 7.5, "PBE0-D3(BJ)": 7.9, "r²SCAN-D4": 8.3}, {"member": "Cu", "note": "[Cu(C₅H₇O₂)(H₂O)₄]⁺ + C₅H₇O₂⁻ ⇌ [Cu(C₅H₇O₂)₂(H₂O)] + 3 H₂O.", "ωB97M-V": 9.4, "PBE0-D3(BJ)": 11.6, "r²SCAN-D4": 10.7}, {"member": "Zn", "note": "[Zn(C₅H₇O₂)(H₂O)₄]⁺ + C₅H₇O₂⁻ ⇌ [Zn(C₅H₇O₂)₂(H₂O)₂] + 2 H₂O.", "ωB97M-V": 6.2, "PBE0-D3(BJ)": 5.9, "r²SCAN-D4": 6.1}], "agreement": {"margin": 0.5, "all methods": {"on_each_member's_sign": {"agree": 4, "disagree": 0}, "on_each_pair's_order": {"agree": 6, "disagree": 0}}, "PBE0-D3(BJ) against ωB97M-V": {"on_each_member's_sign": {"agree": 4, "disagree": 0}, "on_each_pair's_order": {"agree": 6, "disagree": 0}, "mean_difference": 0.7, "mean_absolute_difference_as_percent_of_the_mean_size": 10.7, "mean_absolute_difference_in_changes_between_members_as_percent_of_their_mean_size": 71.0}, "r²SCAN-D4 against ωB97M-V": {"on_each_member's_sign": {"agree": 4, "disagree": 0}, "on_each_pair's_order": {"agree": 6, "disagree": 0}, "mean_difference": 0.7, "mean_absolute_difference_as_percent_of_the_mean_size": 9.5, "mean_absolute_difference_in_changes_between_members_as_percent_of_their_mean_size": 39.3}}}, {"quantity": "log₁₀ K of binding, with no outer waters", "methods_and_checks": ["Single points in def2-TZVPD and SMD water, with any CCSD(T) in a local approximation (DLPNO) and near its basis limit, on B3LYP-D4's structures and vibrations of the lowest forms that a learned potential proposed, at 25 °C. Each species' form was chosen by ωB97M-V, allowing for outer waters, and so needn't be its lowest without them, or in another method. Against 553 binding constants that were measured, or follow from measured constants, ωB97M-V's values with no outer waters were 9.3 powers of ten off on average (185% of their mean size), with a mean error of +9.3. The other methods' average misses were: PBE0-D3(BJ) 10.0, r²SCAN-D4 10.1, LC-ωPBE-D3(BJ) 10.4, CCSD(T) 9.1 (on 188). Between like-charged cases that differ only in the ion or the ligand, the 2741 changes were off by 121% of their measured mean size, and 93% of the 1754 of a power of ten or more had the right sign. Within one oxidation state, the 2708 changes were off by 120% of their measured mean size, and 93% of the 1736 of a power of ten or more had the right sign. The check of ωB97M-V, whose marks were 2 powers of ten, 50% and 85%, was missed."], "members": [{"member": "Co", "note": "[Co(C₅H₇O₂)(H₂O)₄]⁺ + C₅H₇O₂⁻ ⇌ [Co(C₅H₇O₂)₂(H₂O)₂] + 2 H₂O.", "ωB97M-V": 12.6, "PBE0-D3(BJ)": 12.2, "r²SCAN-D4": 13.1, "LC-ωPBE-D3(BJ)": 13.0}, {"member": "Ni", "note": "[Ni(C₅H₇O₂)(H₂O)₄]⁺ + C₅H₇O₂⁻ ⇌ [Ni(C₅H₇O₂)₂(H₂O)₂] + 2 H₂O.", "ωB97M-V": 12.0, "PBE0-D3(BJ)": 11.4, "r²SCAN-D4": 12.3, "LC-ωPBE-D3(BJ)": 12.2}, {"member": "Cu", "note": "[Cu(C₅H₇O₂)(H₂O)₄]⁺ + C₅H₇O₂⁻ ⇌ [Cu(C₅H₇O₂)₂(H₂O)₂] + 2 H₂O.", "ωB97M-V": 14.0, "PBE0-D3(BJ)": 14.0, "r²SCAN-D4": 14.6, "LC-ωPBE-D3(BJ)": 14.9}, {"member": "Zn", "note": "[Zn(C₅H₇O₂)(H₂O)₄]⁺ + C₅H₇O₂⁻ ⇌ [Zn(C₅H₇O₂)₂(H₂O)₂] + 2 H₂O.", "ωB97M-V": 11.5, "PBE0-D3(BJ)": 11.1, "r²SCAN-D4": 11.1, "LC-ωPBE-D3(BJ)": 11.9}], "agreement": {"margin": 0.5, "all methods": {"on_each_member's_sign": {"agree": 4, "disagree": 0}, "on_each_pair's_order": {"agree": 5, "disagree": 0, "too_close_to_tell": 1}}, "PBE0-D3(BJ) against ωB97M-V": {"on_each_member's_sign": {"agree": 4, "disagree": 0}, "on_each_pair's_order": {"agree": 5, "disagree": 0, "too_close_to_tell": 1}, "mean_difference": -0.35, "mean_absolute_difference_as_percent_of_the_mean_size": 2.8, "mean_absolute_difference_in_changes_between_members_as_percent_of_their_mean_size": 22.2}, "r²SCAN-D4 against ωB97M-V": {"on_each_member's_sign": {"agree": 4, "disagree": 0}, "on_each_pair's_order": {"agree": 5, "disagree": 0, "too_close_to_tell": 1}, "mean_difference": 0.25, "mean_absolute_difference_as_percent_of_the_mean_size": 3.6, "mean_absolute_difference_in_changes_between_members_as_percent_of_their_mean_size": 39.5}, "LC-ωPBE-D3(BJ) against ωB97M-V": {"on_each_member's_sign": {"agree": 4, "disagree": 0}, "on_each_pair's_order": {"agree": 5, "disagree": 0, "too_close_to_tell": 1}, "mean_difference": 0.475, "mean_absolute_difference_as_percent_of_the_mean_size": 3.8, "mean_absolute_difference_in_changes_between_members_as_percent_of_their_mean_size": 25.9}}}, {"quantity": "the product's shortest bond from the centre to that ligand, in Å", "methods_and_checks": ["B3LYP-D4 in C-PCM water, with no outer waters. Each species' form was chosen by ωB97M-V, allowing for outer waters, and so needn't be its lowest without them, or in another method."], "members": [{"member": "Co", "note": "In [Co(C₅H₇O₂)₂(H₂O)₂].", "B3LYP-D4": 2.042}, {"member": "Ni", "note": "In [Ni(C₅H₇O₂)₂(H₂O)₂].", "B3LYP-D4": 2.018}, {"member": "Cu", "note": "In [Cu(C₅H₇O₂)₂(H₂O)₂].", "B3LYP-D4": 1.966}, {"member": "Zn", "note": "In [Zn(C₅H₇O₂)₂(H₂O)₂].", "B3LYP-D4": 2.04}]}]}